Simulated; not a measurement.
{"formula": "TlZn(SO4)Cl", "space_group": "P2_1/c", "property": "elastic stiffness", "method": {"name": "r²SCAN, from the stresses under strains of about 1% with the atoms relaxed, at 0 K", "program": "dft", "known_error": "In our tests of r²SCAN on semiconductors and insulators without moments, the bulk modulus was typically 6% from the measured one (167 crystals), and the shear modulus 4%, mostly too high (57)."}, "notes": ["The constants are the independent ones, in Voigt's notation, with x along a and y in the plane of a and b.", "The first three moduli are a polycrystal's, as Hill's means of Reuss's and Voigt's bounds, and they give the sound speeds and the Debye temperature. The hydrostatic bulk modulus is a single crystal's, in the limit of zero pressure. The minimum conductivity is Cahill's estimate of what vibrations alone would carry in the same solid fully disordered, at high temperature, and isn't the crystal's.", "An elastically stable crystal can still have unstable vibrations.", "The values leave out spin–orbit coupling.", "The remaining notes are on the crystal's structure and ground state.", "The gap in r²SCAN is typically 20 to 30% too narrow, by our tests.", "With spin–orbit coupling a gap in r²SCAN is usually too narrow, so it needn't be nearer the real one than the gap without."], "structure": {"cell": {"a": 7.223, "b": 9.594, "c": 8.113, "beta": 94.11}, "sites": [["Tl", "4e", 0.1299, 0.0888, 0.291], ["Zn", "4e", 0.4053, 0.6997, 0.4623], ["S", "4e", 0.3884, 0.0624, 0.7282], ["Cl", "4e", 0.1231, 0.682, 0.5441], ["O", "4e", 0.2054, 0.0692, 0.6416], ["O", "4e", 0.385, 0.1431, 0.886], ["O", "4e", 0.4465, 0.5838, 0.2665], ["O", "4e", 0.4648, 0.6189, 0.8729]], "relaxed_in": "r²SCAN", "starting_structure": "a measured one from the Crystallography Open Database"}, "values": {"bulk_modulus_GPa": 20.3, "shear_modulus_GPa": 11.4, "young_modulus_GPa": 28.8, "poisson_ratio": 0.26, "elastically_stable": true, "elastic_constants_GPa": {"C11": 38.5, "C12": 16.9, "C13": 12.8, "C22": 38.0, "C23": 11.7, "C33": 33.0, "C44": 13.8, "C55": 10.2, "C66": 13.4, "C15": 0.8, "C25": 3.1, "C35": 6.9, "C46": -3.7}, "density_g_per_cm3": 4.75, "hydrostatic_bulk_modulus_GPa": 19.3, "bulk_modulus_bounds_GPa": [19.3, 21.4], "shear_modulus_bounds_GPa": [10.8, 12.0], "universal_anisotropy_index": 0.69, "bulk_over_shear_modulus": 1.78, "young_moduli_along_x_y_z_GPa": [28.5, 29.1, 23.8], "linear_compressibilities_along_x_y_z_per_TPa": [11.3, 15.4, 25.2], "longitudinal_sound_speed_km_per_s": 2.73, "transverse_sound_speed_km_per_s": 1.55, "mean_sound_speed_km_per_s": 1.72, "debye_temperature_K": 197, "minimum_lattice_thermal_conductivity_W_per_m_K": 0.48}, "ground_state": {"method": "r²SCAN", "program": "dft", "energy_above_hull_meV_per_atom": 0, "magnetic_order": "none"}, "run_times": {"this_property": ["r²SCAN relaxation in a fixed cell for the elastic constants, 9 runs (32 atoms, 36 k-points): from 22 s (2 steps) to 2.0 min (7 steps) on 16 vCPUs (Intel Xeon), summing to 10 min."]}}